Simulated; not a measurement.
{"material": "SrNi2Sb2", "space_group": "I4/mmm (139)", "method": "Plane-wave PAW DFT in our DFT code, on a perfect, fully ordered crystal, which may really be disordered, or stable only at another pressure or temperature. The main method, r²SCAN, relaxed it at 0 K within its space group, and searched its primitive cell for a lower electronic or magnetic state. Its Fermi surface is in r²SCAN, PBEsol, LAK (the meta-GGA of Lebeda, Aschebrock and Kümmel), HSE06 and r²SCAN with spin–orbit coupling, all from that structure and any moments, with no further search. Spin–orbit coupling is left out unless it's named. The interpolated bands were cut into sheets at a row of energies, for a thermal mean at 295 K, and Chambers's formula was summed over the electrons' semiclassical orbits on them, without magnetic breakdown. Except in any section on phonons, the scattering isn't calculated. Every state is assumed to have either the same mean free path λ or the same relaxation time, whose size then cancels from the weak-field Hall coefficient.", "definitions": "The Hall tensor R is that of E = (R B) × J, and is negative for electrons. Its mean is a third of its trace. The Hall density is 1/|eR|, from that mean, and counts the carriers only for a single round pocket. ρλ is the resistivity times an equal path, and its mean is that of the mean conductivity. The Hall mobility is the size of the mean R over the mean resistivity, so in an anisotropic metal it mixes directions. It's left out where the anisotropy is extreme, or puts it above the mobility for every choice of axes. The ballistic conductance is per area of the named plane. x lies along a, y in the plane of a and b, and z at right angles to both.", "tests": "Our tests, as shares of a Hall tensor's largest component (or of 0.5e-10 m³/C, if that is more), for assumed scattering: in the main method, finer meshes and sheets moved about 4,000 metals' tensors at 0 K by a median 0.3%, about one in 100 by over 10%, and the worst by 56%. Our own sum over the triangles stands in for the orbits where the usual sheets failed, where ρλ differs over tenfold between directions, or where the tensors at 0 and 295 K lie very far apart. In PBEsol, VASP with BoltzTraP2 repeated 131 cells of up to 8 atoms within a median 2.5% for equal paths and 5% for equal times, though a tenth were over about 20% off, and the worst 73%. The finer settings moved the mean transverse magnetoresistance at 100 T nm by a median 0.3% of itself and up to 20%, where it's over 0.001%. HSE06's k-mesh is twice as coarse as the others', and neither it nor the phonons' meshes were tested.", "lab_check": "Our Hall coefficients missed their lab check, which was fixed beforehand for equal paths. In 15 nonmagnetic compounds at room temperature, two of them silicides and none an aluminide, the main method's differed from the measured ones by a median 59%, with one sign wrong, and 5 of 14 elements' signs were wrong too. For equal times the compounds' differed by 57%, with no sign wrong. With the phonons' own scattering they differed by 39%, with no sign wrong, in the 14 that gave a value. Most of the measurements are of films or were read off figures, and three doubtful ones were left out. Other studies of three of our worst misses, which we looked for only afterwards, differ from those used by up to tenfold and lie nearer to ours, so these figures may overstate our errors up to twofold.", "series": ["Crystals in I4/mmm with 2 Ni, 1 Sr and 2 X in the primitive cell: Hall coefficients"], "doubts": ["Some of these results are doubtful; see the notes after them."], "with_the_phonons'_scattering": "Its phonons weren't calculated, so its stability is unchecked too.", "Hall_coefficient_at_295_K_for_assumed_scattering_1e-10_m3_C": {"r²SCAN": {"equal_mean_free_paths": {"field along a": 2.16, "field along c": -0.241, "mean": 1.36}, "equal_relaxation_times": {"field along a": 2.64, "field along c": -0.511, "mean": 1.59}}, "PBEsol": {"equal_mean_free_paths": {"field along a": 2.21, "field along c": 0.022, "mean": 1.48}, "equal_relaxation_times": {"field along a": 2.58, "field along c": -0.418, "mean": 1.58}}, "LAK": {"equal_mean_free_paths": {"field along a": 2.14, "field along c": -0.237, "mean": 1.35}, "equal_relaxation_times": {"field along a": 2.61, "field along c": -0.492, "mean": 1.58}}, "HSE06": {"equal_mean_free_paths": {"field along a": 1.71, "field along c": -0.573, "mean": 0.946}, "equal_relaxation_times": {"field along a": 2.26, "field along c": -0.585, "mean": 1.31}}, "r²SCAN with spin–orbit coupling": {"equal_mean_free_paths": {"field along a": 2.16, "field along c": -0.242, "mean": 1.36}, "equal_relaxation_times": {"field along a": 2.58, "field along c": -0.581, "mean": 1.52}}}, "its_mean_for_equal_paths": {"sign": "All 5 methods with a value have it positive, though they share that assumption.", "range_across_methods_1e-10_m3_C": 0.534, "as_percent_of_their_mean_size": 41.0}, "from_that_mean": {"r²SCAN": {"sign": "as of holes", "Hall_density_1e22_per_cm3": 4.6, "Hall_density_per_atom": 0.977, "Hall_mobility_for_each_nm_of_path_cm2_V_s": 0.938}, "PBEsol": {"sign": "as of holes", "Hall_density_1e22_per_cm3": 4.22, "Hall_density_per_atom": 0.897, "Hall_mobility_for_each_nm_of_path_cm2_V_s": 1.03}, "LAK": {"sign": "as of holes", "Hall_density_1e22_per_cm3": 4.62, "Hall_density_per_atom": 0.983, "Hall_mobility_for_each_nm_of_path_cm2_V_s": 0.936}, "HSE06": {"sign": "as of holes", "Hall_density_1e22_per_cm3": 6.6, "Hall_density_per_atom": 1.4, "Hall_mobility_for_each_nm_of_path_cm2_V_s": 0.657}, "r²SCAN with spin–orbit coupling": {"sign": "as of holes", "Hall_density_1e22_per_cm3": 4.58, "Hall_density_per_atom": 0.975, "Hall_mobility_for_each_nm_of_path_cm2_V_s": 0.935}}, "by_band_in_r²SCAN_for_equal_paths": {"about": "The bands near the Fermi level, upwards in energy, but for those with next to no part. Two that a screw axis sticks together on a face of the zone count as one.", "bands": [{"percent_of_the_conductivity": 11.6, "part_of_the_mean_Hall_coefficient_1e-10_m3_C": 0.86}, {"percent_of_the_conductivity": 51.0, "part_of_the_mean_Hall_coefficient_1e-10_m3_C": 1.5}, {"percent_of_the_conductivity": 37.4, "part_of_the_mean_Hall_coefficient_1e-10_m3_C": -1.0}]}, "magnetoresistance": {"about": "The rise of the resistivity in a field, in % and to no finer than 0.001, for equal paths. It depends only on the field times the path. A mean is over fields and currents along x, y and z. These values have no lab check.", "transverse_mean": {"r²SCAN": {"100 T nm": 0.73, "1000 T nm": 24.0}, "PBEsol": {"100 T nm": 0.75, "1000 T nm": 25.0}, "LAK": {"100 T nm": 0.71, "1000 T nm": 23.0}, "HSE06": {"100 T nm": 0.74, "1000 T nm": 23.0}, "r²SCAN with spin–orbit coupling": {"100 T nm": 0.65, "1000 T nm": 24.0}}, "longitudinal_mean": {"r²SCAN": {"100 T nm": 0.17, "1000 T nm": 6.2}, "PBEsol": {"100 T nm": 0.17, "1000 T nm": 6.3}, "LAK": {"100 T nm": 0.17, "1000 T nm": 6.3}, "HSE06": {"100 T nm": 0.17, "1000 T nm": 6.4}, "r²SCAN with spin–orbit coupling": {"100 T nm": 0.15, "1000 T nm": 6.1}}, "in_r²SCAN_at_100_T_nm": {"field along x": {"current along x": 0.15, "current along y": 0.46, "current along z": 1.4}, "field along y": {"current along x": 0.46, "current along y": 0.15, "current along z": 1.4}, "field along z": {"current along x": 0.34, "current along y": 0.34, "current along z": 0.21}}}, "Fermi_surface": {"r²SCAN": {"rho_lambda_1e-16_ohm_m2": {"along a": 15.6, "along c": 12.7, "mean": 14.5}, "mean_speed_1e5_m_s": 6.37, "ballistic_conductance_1e15_S_m2": {"(001)": 0.553, "(100)": 0.495, "(110)": 0.484, "(101)": 0.512, "(111)": 0.497}}, "PBEsol": {"rho_lambda_1e-16_ohm_m2": {"along a": 15.7, "along c": 12.3, "mean": 14.4}, "mean_speed_1e5_m_s": 6.11, "ballistic_conductance_1e15_S_m2": {"(001)": 0.565, "(100)": 0.493, "(110)": 0.485, "(101)": 0.512, "(111)": 0.499}}, "LAK": {"rho_lambda_1e-16_ohm_m2": {"along a": 15.6, "along c": 12.5, "mean": 14.4}, "mean_speed_1e5_m_s": 6.45, "ballistic_conductance_1e15_S_m2": {"(001)": 0.557, "(100)": 0.495, "(110)": 0.485, "(101)": 0.514, "(111)": 0.497}}, "HSE06": {"rho_lambda_1e-16_ohm_m2": {"along a": 15.5, "along c": 12.6, "mean": 14.4}, "mean_speed_1e5_m_s": 8.31, "ballistic_conductance_1e15_S_m2": {"(001)": 0.56, "(100)": 0.499, "(110)": 0.485, "(101)": 0.516, "(111)": 0.497}}, "r²SCAN with spin–orbit coupling": {"rho_lambda_1e-16_ohm_m2": {"along a": 15.6, "along c": 12.9, "mean": 14.6}, "mean_speed_1e5_m_s": 6.27, "ballistic_conductance_1e15_S_m2": {"(001)": 0.544, "(100)": 0.495, "(110)": 0.484, "(101)": 0.511, "(111)": 0.495}}}, "at_0_K": {"Hall_coefficient_1e-10_m3_C": {"r²SCAN": {"equal_mean_free_paths": {"field along a": 2.2, "field along c": -0.286, "mean": 1.37}, "equal_relaxation_times": {"field along a": 2.65, "field along c": -0.521, "mean": 1.59}}}, "largest_change_of_a_component_with_finer_meshes_and_sheets_in_r²SCAN": {"equal_mean_free_paths": {"1e-10_m3_C": 0.004, "percent_of_the_largest_component": 0.2}, "equal_relaxation_times": {"1e-10_m3_C": 0.002, "percent_of_the_largest_component": 0.1}}}, "copper_calculated_likewise": {"Hall_coefficient_at_295_K_1e-10_m3_C": {"with_the_phonons'_scattering": {"r²SCAN": -0.399, "PBEsol": -0.389, "RPBE": -0.477}, "equal_mean_free_paths": {"r²SCAN": -0.357, "PBEsol": -0.358, "LAK": -0.35, "HSE06": -0.375}, "equal_relaxation_times": {"r²SCAN": -0.452, "PBEsol": -0.453, "LAK": -0.444, "HSE06": -0.472}}, "transverse_magnetoresistance_at_100_T_nm_percent": {"r²SCAN": 0.027, "PBEsol": 0.027, "LAK": 0.027, "HSE06": 0.028}}, "structure_in_r²SCAN": {"conventional_cell": {"lengths_A": [4.4309, 4.4309, 10.8311], "angles_deg": [90.0, 90.0, 90.0]}, "primitive_vectors_A": [[-2.2154, 2.2154, 5.4155], [2.2154, -2.2154, 5.4155], [2.2154, 2.2154, -5.4155]], "fractional_sites": [["Sr", 0.0, 0.0, 0.0], ["Ni", 0.75, 0.25, 0.5], ["Ni", 0.25, 0.75, 0.5], ["Sb", 0.3592, 0.3592, 0.0], ["Sb", 0.6408, 0.6408, 0.0]]}, "notes_on_the_results": {"doubts": ["In HSE06 the program warned of a possible lower state, with a gap or unpaired spins, though true metals can get that warning too. None was searched for."]}, "run_times": ["r²SCAN relaxation of the crystal, with a search for lower electronic states, in our DFT code (5 atoms): 448 s on 32 vCPUs (AMD EPYC 9755).", "r²SCAN Fermi sheets at 295 K, with their orbits in a magnetic field, in our DFT code (5 atoms): 142 s on 16 vCPUs (Intel Xeon).", "r²SCAN Fermi sheets at 0 K, with their orbits in a magnetic field, in our DFT code, 2 runs (5 atoms): 30 to 48 s each on 16 vCPUs (AMD EPYC).", "PBEsol Fermi sheets at 295 K, with their orbits in a magnetic field, in our DFT code (5 atoms): 90 s on 16 vCPUs (AMD EPYC).", "LAK Fermi sheets at 295 K, with their orbits in a magnetic field, in our DFT code (5 atoms): 132 s on 16 vCPUs (AMD EPYC).", "HSE06 Fermi sheets at 295 K, with their orbits in a magnetic field, in our DFT code (5 atoms): 129 s on 16 vCPUs (Intel Xeon).", "r²SCAN with spin–orbit coupling Fermi sheets at 295 K, with their orbits in a magnetic field, in our DFT code (5 atoms): 243 s on 16 vCPUs (Intel Xeon)."]}